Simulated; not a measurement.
{"formula": "Rb2MgSnTe4", "space_group": "I-42m", "property": "band gap", "method": {"name": "HSE06, without phonons or spin–orbit coupling, but for the values that name the coupling", "program": "dft", "known_error": "In our tests on 150 semiconductors to which it gave 1 to 4 eV, HSE06 missed the measured gap by 0.3 eV on average, and was up to about 1 eV too narrow in ionic ones."}, "notes": ["HSE06's band edges were sought on its k-mesh, at points where the ground state's bands lie at or near their edges, and where its own levels pointed to a narrower gap. So a place that symmetry doesn't fix is usually taken from those bands, and is only rough.", "The change that spin–orbit coupling makes to the gap is from HSE06 made self-consistent with it.", "In our tests on 16 gaps under 4 eV, HSE06 with the coupling was 0.2 eV narrower than measured on average, and it can be 1 eV narrower in an ionic crystal.", "Coordinates of k are in the reciprocal axes of the conventional cell."], "structure": {"cell": {"a": 8.836, "c": 7.323}, "sites": [["Rb", "4c", 0, 0.5, 0], ["Mg", "2a", 0, 0, 0], ["Sn", "2b", 0, 0, 0.5], ["Te", "8i", 0.1704, 0.1704, 0.2571]], "relaxed_in": "r²SCAN+rVV10", "starting_structure": "a calculated one, made by putting other elements into a structure from the Materials Project or the Crystallography Open Database and relaxing it with the learned potential PET-OMat"}, "values": {"band_gap_eV": 1.76, "gap_type": "indirect", "valence_top_at": "near k = (0.2, 0.2, 0)", "conduction_bottom_at": "zone-boundary point k = (1, 0, 0)", "least_direct_gap_eV": 1.96, "least_direct_gap_at": "zone-boundary point k = (1, 0, 0)", "band_gap_with_spin_orbit_eV": 1.52, "least_direct_gap_with_spin_orbit_eV": 1.94}, "ground_state": {"method": "r²SCAN+rVV10", "program": "dft", "energy_above_hull_meV_per_atom": 0, "band_gap_eV": 1.34, "band_gap_with_spin_orbit_eV": 1.13, "magnetic_order": "none"}, "run_times": {"this_property": ["HSE06 single point with band energies, 2 runs (8 atoms): 12 s (3×3×3 k-mesh, bands at 2 k-points) and 27 s (45 k-points, bands at 4 k-points) on 16 vCPUs (AMD EPYC).", "HSE06+SOC single point with band energies (8 atoms, 3×3×3 k-mesh, bands at 2 k-points): 1.7 min on 16 vCPUs (AMD EPYC).", "Together these used 38 vCPU-minutes."]}}